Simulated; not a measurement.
{"series": "Capture at the levels of C_Al–v_O in α-Al₂O₃", "what_changes": "the charge", "about": "These values are gathered from the members' own records, and the series may have further members that aren't given here. A pair of members is compared in the methods that have both. The methods disagree on it if two put it in opposite orders, each by more than any stated margin, and it's otherwise too close to tell if one is within that margin. Signs are counted likewise. A percentage is null where the mean size is within the margin. Agreement between methods doesn't show that they're right.", "quantities": [{"quantity": "the level above the valence band, in eV", "methods_and_checks": ["DFT, in supercells of 120 to 224 sites, with the screened hybrid HSE06, r²SCAN with 1/ε∞ of exact exchange (DD-r²SCAN), the middle-range hybrid HISS and plain r²SCAN. Each has its own band edges and its own curves, along the line between the two charges' minima. A small v is a vacancy. HSE06's levels passed their lab check, missing 55 measured ones, mostly in Si, Ge and GaN, by 0.13 eV on average (10% of the gap), while HISS's and r²SCAN's failed it. HSE06's differences within a host missed by 0.14 eV, nearly their own mean size, its only three in oxides were about 0.4 eV too shallow, and no gate oxide or silicon nitride was checked."], "members": [{"member": "(+2/+1)", "note": "+2 is never the stable charge. Its own record has further notes.", "HSE06": 2.72, "DD-r²SCAN": 3.83, "HISS": 3.42, "r²SCAN": 1.79}, {"member": "(0/-1)", "note": "0 is never the stable charge. Its own record has further notes. In C_Al–v_O(0), C has left its site. The search for starts, in HSE06 or r²SCAN, met a state well under its own lowest C_Al–v_O(-1), at this charge or another, in which the host had rearranged further or another defect had formed. That state wasn't taken as a start.", "HSE06": 4.45, "DD-r²SCAN": 5.3, "HISS": 4.99, "r²SCAN": 3.52}], "agreement": {"margin": 0.03, "all methods": {"on_each_member's_sign": {"disagree": 0}, "on_each_pair's_order": {"disagree": 0}}, "DD-r²SCAN against HSE06": {"on_each_member's_sign": {"disagree": 0}, "on_each_pair's_order": {"disagree": 0}, "mean_difference": 0.98, "mean_absolute_difference_as_percent_of_the_mean_size": 27.3, "mean_absolute_difference_in_changes_between_members_as_percent_of_their_mean_size": 15.0}, "HISS against HSE06": {"on_each_member's_sign": {"disagree": 0}, "on_each_pair's_order": {"disagree": 0}, "mean_difference": 0.62, "mean_absolute_difference_as_percent_of_the_mean_size": 17.3, "mean_absolute_difference_in_changes_between_members_as_percent_of_their_mean_size": 9.2}, "r²SCAN against HSE06": {"on_each_member's_sign": {"disagree": 0}, "on_each_pair's_order": {"disagree": 0}, "mean_difference": -0.93, "mean_absolute_difference_as_percent_of_the_mean_size": 25.9, "mean_absolute_difference_in_changes_between_members_as_percent_of_their_mean_size": 0.0}}}, {"quantity": "the mean of the two charges' relaxation energies, in eV", "methods_and_checks": ["DFT, in supercells of 120 to 224 sites, with the screened hybrid HSE06, r²SCAN with 1/ε∞ of exact exchange (DD-r²SCAN), the middle-range hybrid HISS and plain r²SCAN. Each has its own band edges and its own curves, along the line between the two charges' minima. A small v is a vacancy. These missed their lab check: 20 in HSE06, mostly in GaN, were too large by 0.17 eV on average (53% of their mean), as an offset and not a factor, though changes within a host were good to 28%."], "members": [{"member": "(+2/+1)", "note": "+2 is never the stable charge. Its own record has further notes.", "HSE06": 2.85, "DD-r²SCAN": 3.09, "HISS": 3.12, "r²SCAN": 2.63}, {"member": "(0/-1)", "note": "0 is never the stable charge. Its own record has further notes. In C_Al–v_O(0), C has left its site.", "HSE06": 2.89, "DD-r²SCAN": 3.13, "HISS": 3.17, "r²SCAN": 2.78}], "agreement": {"margin": 0.03, "all methods": {"on_each_member's_sign": {"disagree": 0}, "on_each_pair's_order": {"disagree": 0}}, "DD-r²SCAN against HSE06": {"on_each_member's_sign": {"disagree": 0}, "on_each_pair's_order": {"disagree": 0}, "mean_difference": 0.24, "mean_absolute_difference_as_percent_of_the_mean_size": 8.4, "mean_absolute_difference_in_changes_between_members_as_percent_of_their_mean_size": 0.0}, "HISS against HSE06": {"on_each_member's_sign": {"disagree": 0}, "on_each_pair's_order": {"disagree": 0}, "mean_difference": 0.275, "mean_absolute_difference_as_percent_of_the_mean_size": 9.6, "mean_absolute_difference_in_changes_between_members_as_percent_of_their_mean_size": 25.0}, "r²SCAN against HSE06": {"on_each_member's_sign": {"disagree": 0}, "on_each_pair's_order": {"disagree": 0}, "mean_difference": -0.165, "mean_absolute_difference_as_percent_of_the_mean_size": 5.7, "mean_absolute_difference_in_changes_between_members_as_percent_of_their_mean_size": 275.0}}}, {"quantity": "the classical barrier to capturing an electron, in eV, where the level is in the gap and the curves give one under 2.5", "methods_and_checks": ["DFT, in supercells of 120 to 224 sites, with the screened hybrid HSE06, r²SCAN with 1/ε∞ of exact exchange (DD-r²SCAN), the middle-range hybrid HISS and plain r²SCAN. Each has its own band edges and its own curves, along the line between the two charges' minima. A small v is a vacancy. These missed their lab check: half of 16 in HSE06 were 0.12 to 2.3 eV where the measured activation energy is under 0.09, so a high one doesn't show that the real capture is slow."], "members": [{"member": "(+2/+1)", "note": "+2 is never the stable charge. Its own record has further notes."}, {"member": "(0/-1)", "note": "0 is never the stable charge. Its own record has further notes. In C_Al–v_O(0), C has left its site. HSE06's, HISS's and r²SCAN's rest on an extended curve.", "HSE06": 0.08, "HISS": 0.04, "r²SCAN": 0.03}]}]}